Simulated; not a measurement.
{"material": "GaN with Sc on 16.7% of the cation sites, with the dopants filling adjacent basal planes in turn, stress-free", "series": ["GaN with 8 Sc on cation sites, in a cell of 48 formula units, stress-free: the dopants' arrangement changes", "GaN with n Sc on cation sites, in a cell of 48 formula units, with the dopants filling adjacent basal planes in turn, stress-free: the number n changes"], "method": "Plane-wave PAW DFT in our DFT code, with static nuclei, in a neutral periodic cell of 48 formula units, Ga40Sc8N48. Structures were searched with the learned potential PET-MAD, which also proposed the steps, and relaxed on r²SCAN+rVV10's forces at the k-point (¼, ¼, ¼). Values in r²SCAN, PBEsol and LDA are each relaxed again in that functional, on its own lattice, and HSE06's are single points on the r²SCAN+rVV10 structures. Energies, gaps and charges are taken on four k-points that include Γ, after a search for lower electronic states, which also tries spin in the main method, and in the others if the gap is narrow. A gap is between the last filled and the first empty level there, a defect's included. The smooth cutoff is centred at 570 eV, or 510 eV in HSE06. The cell's size and c/a are free, and it keeps its hexagonal or cubic shape. Coordinations are Hoppe's effective ones, with their weighted bond lengths. The layered structure is the wurtzite's own cell, relaxed with each column's mean buckling held at zero, so it needn't be a minimum. Rock salt and zinc blende have a quasi-random arrangement of their own. Two cells' levels are lined up by the mean electrostatic potential at their N atoms. There is no vibrational, surface or interface energy.", "known_errors": ["The checks against measurements give mean differences, for r²SCAN+rVV10 unless another method is named. Our marks were set beforehand. A value's is in brackets, and changes between compositions or stresses have to be within 50% of their size, with 80% going the right way.", "The lattice constant a, against AlScN and GaScN films: 0.8% off on 13 values (mark 1%); the changes are 31% off; 9 of 9 go the right way. This met our marks.", "The ratio c/a, against AlScN, AlBN, GaScN and ZnMgO films: 0.9% off on 20 values (mark 1.5%); the changes are 33% off; 12 of 12 go the right way. This met our marks.", "The HSE06 gap, against AlScN, AlBN, AlYN and ZnMgO films: 12% off on 13 values (mark 10%); the changes are 39% off; 7 of 8 go the right way. This missed our marks.", "The dopant's share past which rock salt is lower than wurtzite, against where it first appears in films: 33% off on 4 values (mark 25%). This missed our marks. It's 49% against 35 to 40% in AlScN, 37% against 58% in ZnMgO, and 19% against 30% in AlCrN.", "Other dopants weren't checked, nor the effects of vacancies or strain.", "VASP's r²SCAN+rVV10 differs by 1% on 7 energies (of 339 meV per formula unit on average).", "In undoped crystals, on 33 energies (of 350 meV per formula unit on average), the differences from the RPA are 3% for r²SCAN+rVV10, 5% for r²SCAN, 9% for PBEsol, 6% for LDA and 4% for HSE06.", "A doped cell's stress-free phases are searched twice, the second time harder. So a lower form may remain.", "Another quasi-random arrangement of the dopants changed 36 energies between phases by 5% on average, and 27 meV per formula unit at most."], "energy_over_the_wurtzite_phase_meV_per_formula_unit": {"layered hexagonal (held flat)": {"r²SCAN+rVV10": 360.2, "r²SCAN": 370.7, "PBEsol": 340.9, "LDA": 350.7, "HSE06": 366.1, "methods_agree_on_the_sign": "yes"}, "rock salt": {"r²SCAN+rVV10": 583.1, "r²SCAN": 639.8, "PBEsol": 559.5, "LDA": 563.1, "HSE06": 648.9, "methods_agree_on_the_sign": "yes"}, "zinc blende": {"r²SCAN+rVV10": 17.6, "r²SCAN": 18.1, "PBEsol": 18.2, "LDA": 17.5, "HSE06": 23.3, "methods_agree_on_the_sign": "yes"}}, "lowest_of_these": {"r²SCAN+rVV10": "wurtzite", "r²SCAN": "wurtzite", "PBEsol": "wurtzite", "LDA": "wurtzite", "HSE06": "wurtzite"}, "changes": {"from": "GaN with Sc on 16.7% of the cation sites, stress-free", "the wurtzite phase's own energy, in meV per formula unit": {"r²SCAN+rVV10": 16.7, "r²SCAN": 16.3, "PBEsol": 12.0, "LDA": 12.2, "HSE06": 16.2, "methods_agree_on_the_sign": "yes"}, "the layered hexagonal (held flat) phase's energy over the wurtzite phase's, in meV per formula unit": {"r²SCAN+rVV10": 24.3, "r²SCAN": 25.4, "PBEsol": 25.6, "LDA": 27.2, "HSE06": 24.1, "methods_agree_on_the_sign": "yes"}, "the rock salt phase's energy over the wurtzite phase's, in meV per formula unit": {"r²SCAN+rVV10": -16.7, "r²SCAN": -16.3, "PBEsol": -12.0, "LDA": -12.2, "HSE06": -16.2, "methods_agree_on_the_sign": "yes"}, "the zinc blende phase's energy over the wurtzite phase's, in meV per formula unit": {"r²SCAN+rVV10": -16.7, "r²SCAN": -16.3, "PBEsol": -12.0, "LDA": -12.1, "HSE06": -16.2, "methods_agree_on_the_sign": "yes"}, "the wurtzite phase's gap, in eV": {"r²SCAN+rVV10": -0.15, "r²SCAN": -0.15, "PBEsol": -0.16, "LDA": -0.16, "HSE06": -0.16, "methods_agree_on_the_sign": "yes"}, "the wurtzite phase's last filled and first empty levels, in eV": {"HSE06": [0.05, -0.11]}}, "phases": {"wurtzite": {"search": "PET-MAD relaxed 51 starts, of which 51 kept this phase, and r²SCAN+rVV10 refined 2.", "r²SCAN+rVV10": {"a_A": 3.227, "c_A": 5.23, "c_over_a": 1.621, "mean_u": 0.3783, "least_and_most_buckling_of_a_column_A": [0.58, 0.67], "volume_per_cation_site_A3": 23.59, "by_element": {"Ga": {"coordination": 4.0, "bond_A": 1.956, "bader_charge_e": 1.66}, "Sc": {"coordination": 4.0, "bond_A": 2.044, "bader_charge_e": 1.87}, "N": {"coordination": 4.0, "bond_A": 1.968, "bader_charge_e": -1.69}}}, "r²SCAN": {"a_A": 3.234, "c_A": 5.241}, "PBEsol": {"a_A": 3.23, "c_A": 5.236}, "LDA": {"a_A": 3.2, "c_A": 5.192}, "gap_eV": {"r²SCAN+rVV10": 2.56, "r²SCAN": 2.56, "PBEsol": 2.1, "LDA": 2.33, "HSE06": 3.4}}, "layered hexagonal (held flat)": {"r²SCAN+rVV10": {"a_A": 3.394, "c_A": 4.553, "c_over_a": 1.342, "mean_u": 0.5, "least_and_most_buckling_of_a_column_A": [0.0, 0.0], "volume_per_cation_site_A3": 22.71, "by_element": {"Ga": {"coordination": 4.1, "bond_A": 1.998, "bader_charge_e": 1.7}, "Sc": {"coordination": 4.2, "bond_A": 2.06, "bader_charge_e": 1.89}, "N": {"coordination": 4.1, "bond_A": 2.006, "bader_charge_e": -1.73}}}, "r²SCAN": {"a_A": 3.396, "c_A": 4.58}, "PBEsol": {"a_A": 3.396, "c_A": 4.562}, "LDA": {"a_A": 3.367, "c_A": 4.515}, "gap_eV": {"r²SCAN+rVV10": 1.69, "r²SCAN": 1.67, "PBEsol": 1.21, "LDA": 1.44, "HSE06": 2.5}, "last_filled_and_first_empty_levels'_shifts_from_the_wurtzite_phase_eV": {"HSE06": [0.6, -0.3]}}, "rock salt": {"search": "PET-MAD relaxed 51 starts, of which 51 kept this phase, and r²SCAN+rVV10 refined 2.", "r²SCAN+rVV10": {"a_A": 4.263, "volume_per_cation_site_A3": 19.37, "by_element": {"Ga": {"coordination": 5.9, "bond_A": 2.117, "bader_charge_e": 1.73}, "Sc": {"coordination": 6.0, "bond_A": 2.187, "bader_charge_e": 1.93}, "N": {"coordination": 5.9, "bond_A": 2.127, "bader_charge_e": -1.76}}}, "r²SCAN": {"a_A": 4.272}, "PBEsol": {"a_A": 4.269}, "LDA": {"a_A": 4.231}, "gap_eV": {"r²SCAN+rVV10": 1.79, "r²SCAN": 1.76, "PBEsol": 1.22, "LDA": 1.28, "HSE06": 2.52}, "last_filled_and_first_empty_levels'_shifts_from_the_wurtzite_phase_eV": {"HSE06": [0.45, -0.43]}}, "zinc blende": {"search": "PET-MAD relaxed 51 starts, of which 51 kept this phase, and r²SCAN+rVV10 refined 2.", "r²SCAN+rVV10": {"a_A": 4.552, "volume_per_cation_site_A3": 23.58, "by_element": {"Ga": {"coordination": 4.0, "bond_A": 1.953, "bader_charge_e": 1.64}, "Sc": {"coordination": 4.0, "bond_A": 2.065, "bader_charge_e": 1.88}, "N": {"coordination": 3.9, "bond_A": 1.967, "bader_charge_e": -1.68}}}, "r²SCAN": {"a_A": 4.562}, "PBEsol": {"a_A": 4.556}, "LDA": {"a_A": 4.515}, "gap_eV": {"r²SCAN+rVV10": 2.64, "r²SCAN": 2.63, "PBEsol": 2.19, "LDA": 2.41, "HSE06": 3.48}, "last_filled_and_first_empty_levels'_shifts_from_the_wurtzite_phase_eV": {"HSE06": [-0.13, -0.06]}}}, "r²SCAN+rVV10_structure_of_the_wurtzite_phase": {"cell_A": [[9.682, 0.0, 0.0], [0.0, 11.18, 0.0], [0.0, 0.0, 10.46]], "fractional_positions": {"Ga": "0.9992 0.0045 0.9991; 0.1640 0.2480 0.9993; 0.9998 0.1668 0.2494; 0.1667 0.4158 0.2555; 0.9999 0.0017 0.4998; 0.1654 0.2489 0.4997; 0.9996 0.1671 0.7499; 0.1656 0.4135 0.7455; 0.0002 0.6661 0.2585; 0.1661 0.9174 0.2555; 0.9992 0.4985 0.5002; 0.1663 0.7509 0.5011; 0.9999 0.6653 0.7436; 0.1640 0.9191 0.7458; 0.3332 0.1672 0.2552; 0.5003 0.4172 0.2552; 0.3330 0.0005 0.5010; 0.5002 0.2503 0.5006; 0.3314 0.1684 0.7458; 0.5018 0.4180 0.7456; 0.3330 0.6668 0.2581; 0.5000 0.9167 0.2580; 0.3329 0.4993 0.5009; 0.5007 0.7494 0.5014; 0.3324 0.6668 0.7442; 0.5007 0.9172 0.7447; 0.8343 0.2496 0.9991; 0.6671 0.1670 0.2558; 0.8325 0.4159 0.2527; 0.6675 0.0003 0.5007; 0.8346 0.2499 0.4996; 0.6693 0.1678 0.7451; 0.8310 0.4147 0.7475; 0.6682 0.4976 0.9987; 0.6669 0.6661 0.2551; 0.8342 0.9167 0.2556; 0.6674 0.4994 0.4999; 0.8331 0.7502 0.5009; 0.6676 0.6640 0.7461; 0.8359 0.9180 0.7458", "Sc": "0.9967 0.4932 0.9990; 0.1631 0.7532 0.9980; 0.3304 0.0038 0.9977; 0.5033 0.2534 0.9974; 0.3317 0.4983 0.9974; 0.5015 0.7478 0.9975; 0.6725 0.0026 0.9990; 0.8358 0.7488 0.9978", "N": "0.9999 0.0000 0.1890; 0.1670 0.2499 0.1891; 0.9997 0.1669 0.4366; 0.1664 0.4154 0.4423; 0.9997 0.0027 0.6857; 0.1647 0.2484 0.6856; 0.9987 0.1683 0.9386; 0.1647 0.4062 0.9303; 0.0002 0.4998 0.1997; 0.1663 0.7500 0.1999; 0.9999 0.6661 0.4452; 0.1658 0.9177 0.4423; 0.9987 0.4979 0.6879; 0.1660 0.7516 0.6880; 0.0009 0.6612 0.9280; 0.1572 0.9243 0.9305; 0.3336 0.0001 0.1991; 0.5003 0.2503 0.1986; 0.3329 0.1672 0.4422; 0.5004 0.4171 0.4421; 0.3330 0.0007 0.6886; 0.5003 0.2503 0.6885; 0.3269 0.1741 0.9311; 0.5071 0.4227 0.9304; 0.3331 0.5003 0.1990; 0.4998 0.7500 0.1993; 0.3330 0.6666 0.4450; 0.5001 0.9166 0.4450; 0.3324 0.4990 0.6883; 0.5011 0.7493 0.6888; 0.3305 0.6676 0.9288; 0.5020 0.9186 0.9300; 0.6669 0.9999 0.2003; 0.8328 0.2498 0.1887; 0.6674 0.1672 0.4425; 0.8326 0.4157 0.4395; 0.6679 0.0005 0.6879; 0.8354 0.2498 0.6859; 0.6757 0.1710 0.9299; 0.8239 0.4098 0.9335; 0.6667 0.4998 0.1892; 0.8341 0.7497 0.1992; 0.6670 0.6659 0.4420; 0.8343 0.9169 0.4424; 0.6678 0.4991 0.6852; 0.8329 0.7505 0.6883; 0.6697 0.6573 0.9312; 0.8434 0.9200 0.9307"}}, "run_times": ["one phase's search with PET-MAD, and its r²SCAN+rVV10 relaxations in our DFT code, 4 runs (96 atoms): 110 to 187 s each on 8 vCPUs (AMD EPYC).", "one phase's search with PET-MAD, and its r²SCAN+rVV10 relaxations in our DFT code, 2 runs (96 atoms): 106 to 146 s each on 4 vCPUs (AMD EPYC).", "one route's r²SCAN+rVV10 relaxations and elastic bands in our DFT code, with starts and steps from PET-MAD (96 atoms): 536 s on 8 vCPUs (Intel Xeon).", "r²SCAN+rVV10 single points in our DFT code, with a search for lower electronic states and Bader charges (96 atoms): 1,838 s on 8 vCPUs (Intel Xeon).", "the phases, bands and saddle relaxed again in r²SCAN, in our DFT code, with steps from PET-MAD (96 atoms): 741 s on 8 vCPUs (AMD EPYC).", "r²SCAN single points in our DFT code, with a search for lower electronic states (96 atoms): 474 s on 8 vCPUs (Intel Xeon).", "the phases, bands and saddle relaxed again in PBEsol, in our DFT code, with steps from PET-MAD (96 atoms): 572 s on 8 vCPUs (Intel Xeon).", "PBEsol single points in our DFT code, with a search for lower electronic states (96 atoms): 121 s on 8 vCPUs (Intel Xeon).", "the phases, bands and saddle relaxed again in LDA, in our DFT code, with steps from PET-MAD (96 atoms): 730 s on 8 vCPUs (Intel Xeon).", "LDA single points in our DFT code, with a search for lower electronic states (96 atoms): 117 s on 8 vCPUs (AMD EPYC).", "HSE06 single points in our DFT code, with a search for lower electronic states (96 atoms): 1,479 s on 16 vCPUs (Intel Xeon)."]}